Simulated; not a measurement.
{"material": "amorphous SiO₂/largely crystalline HfO₂ with an oxide layer of 50% Ca and 50% Sn", "family": "dipole layers between amorphous silica and largely crystalline hafnia", "design": {"dopant": "Sn", "codopant": "Ca", "share": 50}, "added_cations_1e14_per_cm2": {"Ca": 3.63, "Sn": 3.63}, "method": "Learned potentials made this structure. NEP89 quenched the two films, and PET-MAD relaxed them, and then, with every mass set to 25 u, melted the middle of the stack at 5000 K, held it at 3200 K for 4.5 ps, cooled it to 1400 K in 9 ps and then to 100 K, and relaxed it. r²SCAN at 500 eV (PAW, Γ point, dipole correction) then relaxed it for up to 12 steps, towards 0.12 eV/Å. Atoms tagged 0 stayed where the potentials put them, and those tagged 2 moved as one body. The undoped stacks' and crystalline oxides' values were calculated beforehand in the DFT code, with the same PAW files. A threshold shift is the vacuum step of a blank, which is the same stack with a layer of HfO₂, less this stack's.", "check_against_measurements": "This method missed its check: for six elements, differences between mean shifts were 0.32 V off, where 0.25 was allowed and predicting no change gives 0.44. That supports a large change's direction, and not its size. The other quantities are unchecked. No measured shift was compared for Ca. No measured shift was compared for Sn.", "limits": "There is no silicon channel, gate metal or fixed charge, and the layer was put at the interface by hand. The potentials have no explicit long-range electrostatics. PET-MAD's energies favour large dipoles more than r²SCAN's do, so it probably exaggerates differences between layers. The slab's free faces can set its gap. The melt's height is fixed by an assumed volume for each oxide, which the added thickness mostly repeats.", "note": "This is one small glass. Its step scatters from glass to glass by 0.6 to 1.2 V, depending on the layer, so only the mean of many is a prediction. A state's shares are as the DFT code divides it among the atoms, and another division would give other shares.", "zero_of_the_shifts": "The blank only adds HfO₂ to HfO₂, which should shift nothing, yet its vacuum step lies 0.26 ± 0.05 V from that of the stack with no layer, for an unknown cause. So the zero of these shifts is unsure by about that much, and those from the blank were mostly more negative than the measured ones.", "threshold_shift_of_all_cells_V": {"mean": -0.522, "standard_error": 0.074, "cells": 123, "mean_from_the_stack_with_no_layer": -0.273}, "r2SCAN": {"vacuum_step_hafnia_less_silica_eV": -0.789, "slab_gap_eV": 2.903, "highest_filled_state_shares": {"Si": 0.0, "O": 0.96, "Hf": 0.01, "Ca": 0.02, "Sn": 0.01}, "lowest_empty_state_shares": {"Si": 0.03, "O": 0.62, "Hf": 0.05, "Ca": 0.02, "Sn": 0.29}, "threshold_shift_V": -0.812, "largest_force_left_eV_per_angstrom": 0.114, "dopants": {"Ca": {"effective_coordination_number": 4.6, "oxygen_bond_angstrom": 2.322, "share_of_its_oxygens_on_Si": 0.5, "share_of_its_oxygens_on_Hf": 0.5}, "Sn": {"effective_coordination_number": 4.67, "oxygen_bond_angstrom": 2.005, "share_of_its_oxygens_on_Si": 0.25, "share_of_its_oxygens_on_Hf": 0.62}}, "Si_O_Si_bridges": 43, "oxygens_on_one_Si": 10, "O_O_bonds": 0}, "structure_from_the_learned_potentials": {"cell_angstrom": [10.5, 10.5, 29.0], "elements": "Si Si Si Si O Si O O O O O O O O Si O Si O O O O Si Si O Si O Si Si O Si O Si O O Si O O Si Si O Si O O O Si O Si O O O O O O O O Si O O O Si O O O O O O Si O O O Si O O O O Hf Hf Hf O O Hf O Hf O Hf O O Hf O O Hf Hf O O Hf Hf O O Hf Hf O O O O Hf O O Hf O Hf O O Hf O O O O O O O Hf O O O O Hf Hf O O O O O Hf Hf O O O O O O O O Hf Hf O Ca O Sn O O Sn Ca Sn O O O O Ca O Sn Ca O O O", "tags": "10110101010010101001100110010000001010010001110011011111001011010101111012222222211112211112212111111122111221212121221211121121221112221212222211111111111111111111", "positions_angstrom": [[4.724, 10.072, 11.864], [0.029, 0.477, 6.273], [3.541, 2.303, 11.738], [1.242, 1.133, 9.875], [0.359, 4.674, 5.634], [9.058, 2.353, 11.013], [9.82, 3.483, 7.656], [7.892, 1.301, 11.373], [0.684, 6.24, 7.844], [6.29, 9.774, 11.535], [0.181, 1.954, 5.622], [3.672, 9.9, 7.926], [9.904, 7.798, 10.174], [10.15, 7.222, 5.645], [4.312, 4.104, 9.476], [7.643, 7.976, 5.723], [10.208, 6.451, 9.192], [6.54, 6.491, 7.521], [8.519, 3.264, 5.353], [3.878, 9.863, 10.487], [9.85, 7.246, 12.908], [5.299, 6.483, 8.533], [2.772, 0.63, 7.324], [8.12, 5.182, 14.169], [7.802, 10.223, 11.125], [7.267, 3.893, 7.576], [9.726, 9.904, 8.794], [2.304, 6.147, 10.427], [4.418, 3.445, 8.025], [9.18, 8.419, 6.15], [9.658, 9.838, 5.474], [4.358, 3.107, 6.454], [4.987, 6.878, 5.442], [2.139, 1.494, 8.552], [8.084, 3.894, 15.157], [1.559, 10.446, 6.482], [1.023, 4.728, 13.465], [0.732, 6.16, 6.214], [6.57, 6.749, 5.933], [5.145, 7.987, 9.126], [3.713, 6.039, 6.105], [9.44, 8.628, 7.769], [3.912, 6.239, 7.709], [4.464, 2.947, 10.574], [3.755, 8.829, 9.256], [2.67, 7.615, 9.727], [8.556, 4.02, 8.53], [9.779, 0.637, 7.718], [4.444, 1.106, 12.363], [1.508, 2.775, 15.997], [2.232, 6.563, 5.712], [10.337, 1.876, 10.123], [5.438, 5.292, 9.619], [4.354, 7.771, 16.312], [8.339, 3.416, 10.0], [10.096, 8.36, 11.811], [7.074, 5.351, 5.282], [8.817, 5.601, 8.853], [9.579, 2.971, 12.363], [9.993, 3.36, 6.045], [0.687, 5.766, 10.349], [4.605, 0.32, 15.987], [3.708, 4.437, 5.757], [0.669, 10.091, 9.586], [3.584, 1.677, 6.365], [2.786, 6.058, 11.976], [7.146, 3.866, 5.951], [2.894, 4.832, 9.69], [2.162, 1.586, 11.166], [8.312, 10.02, 9.591], [2.573, 4.996, 13.248], [5.812, 2.971, 5.721], [0.784, 0.486, 19.954], [0.727, 6.587, 23.665], [7.731, 6.586, 23.658], [4.23, 10.468, 22.187], [5.979, 2.632, 23.288], [7.73, 10.469, 22.189], [5.98, 4.103, 21.895], [9.482, 6.631, 21.702], [9.479, 2.632, 23.294], [4.412, 7.889, 19.238], [4.198, 9.219, 17.692], [7.617, 2.622, 19.951], [0.695, 9.398, 18.445], [5.981, 6.63, 21.702], [9.48, 4.103, 21.904], [4.076, 4.064, 18.283], [7.648, 7.669, 16.182], [4.068, 5.445, 20.107], [7.917, 9.114, 17.464], [7.73, 5.217, 22.184], [7.726, 3.78, 23.715], [0.795, 5.589, 19.964], [0.73, 5.219, 22.19], [7.776, 4.035, 18.448], [9.608, 2.873, 18.337], [7.583, 7.782, 19.148], [0.43, 3.994, 17.185], [2.66, 1.501, 19.605], [6.626, 2.176, 17.82], [3.386, 5.621, 14.533], [2.476, 1.383, 21.705], [2.479, 9.356, 21.904], [9.264, 1.371, 19.596], [2.093, 3.138, 18.574], [9.36, 5.331, 18.038], [0.728, 10.47, 22.19], [5.982, 1.38, 21.704], [5.979, 6.664, 19.63], [2.476, 6.634, 21.706], [5.851, 5.171, 18.273], [4.23, 5.218, 22.186], [7.308, 4.431, 16.476], [4.231, 6.584, 23.66], [3.179, 3.459, 12.828], [9.479, 9.354, 21.898], [4.23, 3.777, 23.713], [4.181, 0.136, 20.006], [5.98, 9.352, 21.898], [6.059, 1.166, 19.539], [7.731, 0.091, 20.101], [7.773, 5.416, 20.071], [0.729, 1.337, 23.665], [2.919, 5.66, 17.81], [9.519, 6.74, 19.436], [2.48, 2.631, 23.29], [6.018, 9.971, 18.147], [7.728, 9.028, 23.715], [0.726, 9.029, 23.716], [0.728, 8.131, 19.939], [4.293, 2.972, 16.589], [2.439, 6.763, 19.548], [2.478, 7.882, 23.292], [4.23, 9.026, 23.714], [0.73, 3.78, 23.718], [9.494, 0.011, 18.101], [7.73, 1.337, 23.664], [1.548, 8.142, 15.015], [4.229, 1.335, 23.659], [2.48, 4.104, 21.901], [9.479, 1.383, 21.708], [5.98, 7.88, 23.288], [9.479, 7.881, 23.288], [1.033, 9.107, 12.085], [6.121, 6.239, 15.642], [4.082, 9.103, 13.002], [6.366, 1.389, 16.021], [8.905, 9.458, 12.006], [7.623, 10.425, 15.988], [2.984, 1.513, 16.072], [9.596, 5.168, 12.348], [2.223, 9.334, 13.636], [9.609, 3.495, 15.606], [4.445, 2.59, 19.599], [2.244, 8.167, 17.843], [7.175, 2.603, 14.672], [0.532, 2.557, 13.981], [2.027, 0.639, 14.454], [2.556, 6.741, 16.076], [9.612, 6.909, 15.232], [9.831, 8.051, 17.776], [2.54, 0.302, 17.795], [0.823, 5.751, 16.268]]}, "structure_after_r2SCAN": {"cell_angstrom": [10.5, 10.5, 29.0], "elements": "Si Si Si Si O Si O O O O O O O O Si O Si O O O O Si Si O Si O Si Si O Si O Si O O Si O O Si Si O Si O O O Si O Si O O O O O O O O Si O O O Si O O O O O O Si O O O Si O O O O Hf Hf Hf O O Hf O Hf O Hf O O Hf O O Hf Hf O O Hf Hf O O Hf Hf O O O O Hf O O Hf O Hf O O Hf O O O O O O O Hf O O O O Hf Hf O O O O O Hf Hf O O O O O O O O Hf Hf O Ca O Sn O O Sn Ca Sn O O O O Ca O Sn Ca O O O", "tags": "10110101010010101001100110010000001010010001110011011111001011010101111012222222211112211112212111111122111221212121221211121121221112221212222211111111111111111111", "positions_angstrom": [[4.759, 9.993, 11.819], [0.029, 0.477, 6.273], [3.579, 2.205, 11.683], [1.241, 1.1, 9.862], [0.359, 4.674, 5.634], [9.043, 2.306, 10.99], [9.82, 3.483, 7.656], [7.867, 1.262, 11.317], [0.684, 6.24, 7.844], [6.316, 9.694, 11.488], [0.181, 1.954, 5.622], [3.672, 9.9, 7.926], [9.872, 7.77, 10.147], [10.15, 7.222, 5.645], [4.307, 4.091, 9.472], [7.643, 7.976, 5.723], [10.206, 6.446, 9.18], [6.54, 6.491, 7.521], [8.519, 3.264, 5.353], [3.883, 9.853, 10.454], [9.799, 7.155, 12.86], [5.299, 6.483, 8.533], [2.772, 0.63, 7.324], [8.157, 4.932, 13.983], [7.816, 10.177, 11.111], [7.267, 3.893, 7.576], [9.726, 9.904, 8.794], [2.311, 6.126, 10.378], [4.418, 3.445, 8.025], [9.18, 8.419, 6.15], [9.658, 9.838, 5.474], [4.358, 3.107, 6.454], [4.987, 6.878, 5.442], [2.139, 1.494, 8.552], [8.19, 3.587, 14.896], [1.559, 10.446, 6.482], [1.06, 4.655, 13.306], [0.732, 6.16, 6.214], [6.57, 6.749, 5.933], [5.149, 7.986, 9.119], [3.713, 6.039, 6.105], [9.44, 8.628, 7.769], [3.912, 6.239, 7.709], [4.474, 2.896, 10.527], [3.752, 8.817, 9.232], [2.67, 7.6, 9.688], [8.556, 4.02, 8.53], [9.779, 0.637, 7.718], [4.494, 1.028, 12.323], [1.672, 2.586, 15.761], [2.232, 6.563, 5.712], [10.333, 1.834, 10.11], [5.42, 5.292, 9.626], [4.461, 7.494, 16.115], [8.352, 3.405, 9.993], [10.075, 8.278, 11.787], [7.074, 5.351, 5.282], [8.817, 5.601, 8.853], [9.573, 2.898, 12.34], [9.993, 3.36, 6.045], [0.695, 5.761, 10.324], [4.68, 0.019, 15.756], [3.708, 4.437, 5.757], [0.679, 10.062, 9.562], [3.584, 1.677, 6.365], [2.848, 6.011, 11.903], [7.146, 3.866, 5.951], [2.872, 4.795, 9.644], [2.172, 1.51, 11.149], [8.313, 9.992, 9.573], [2.616, 4.892, 13.122], [5.812, 2.971, 5.721], [0.874, 0.112, 19.659], [0.819, 6.182, 23.354], [7.822, 6.182, 23.347], [4.322, 10.063, 21.877], [6.071, 2.228, 22.977], [7.821, 10.065, 21.878], [6.071, 3.698, 21.584], [9.574, 6.227, 21.392], [9.57, 2.227, 22.984], [4.498, 7.527, 18.996], [4.286, 8.932, 17.489], [7.715, 2.264, 19.677], [0.762, 9.047, 18.161], [6.072, 6.226, 21.392], [9.572, 3.699, 21.593], [4.2, 3.728, 18.016], [7.677, 7.364, 15.969], [4.164, 5.052, 19.812], [7.981, 8.837, 17.189], [7.822, 4.813, 21.874], [7.817, 3.375, 23.404], [0.886, 5.194, 19.604], [0.822, 4.815, 21.88], [7.881, 3.679, 18.16], [9.744, 2.58, 18.114], [7.678, 7.444, 18.883], [0.572, 3.738, 17.004], [2.749, 1.148, 19.316], [6.778, 1.803, 17.544], [3.494, 5.434, 14.38], [2.568, 0.979, 21.395], [2.57, 8.951, 21.593], [9.362, 1.027, 19.3], [2.213, 2.809, 18.316], [9.413, 5.029, 17.708], [0.819, 10.065, 21.88], [6.073, 0.975, 21.394], [6.077, 6.324, 19.334], [2.568, 6.23, 21.396], [5.948, 4.84, 17.978], [4.321, 4.814, 21.876], [7.374, 4.054, 16.214], [4.323, 6.18, 23.35], [3.199, 3.352, 12.757], [9.57, 8.95, 21.588], [4.322, 3.373, 23.403], [4.253, -0.25, 19.668], [6.072, 8.948, 21.588], [6.166, 0.81, 19.248], [7.841, -0.276, 19.787], [7.866, 5.053, 19.768], [0.821, 0.933, 23.355], [3.049, 5.323, 17.55], [9.579, 6.404, 19.136], [2.571, 2.227, 22.98], [6.117, 9.618, 17.895], [7.82, 8.624, 23.405], [0.818, 8.625, 23.405], [0.771, 7.76, 19.648], [4.463, 2.649, 16.295], [2.528, 6.399, 19.277], [2.57, 7.478, 22.981], [4.322, 8.622, 23.404], [0.821, 3.375, 23.407], [9.594, -0.298, 17.782], [7.821, 0.932, 23.354], [1.639, 7.925, 14.884], [4.32, 0.931, 23.349], [2.571, 3.7, 21.591], [9.571, 0.978, 21.398], [6.072, 7.476, 22.977], [9.57, 7.476, 22.978], [1.049, 8.955, 11.992], [6.202, 5.912, 15.382], [4.14, 8.963, 12.898], [6.426, 1.118, 15.717], [8.942, 9.437, 11.981], [7.67, 10.136, 15.705], [3.08, 1.243, 15.839], [9.616, 5.087, 12.23], [2.273, 9.119, 13.508], [9.722, 3.254, 15.38], [4.548, 2.207, 19.286], [2.34, 7.842, 17.625], [7.306, 2.287, 14.375], [0.677, 2.417, 13.775], [2.1, 0.444, 14.234], [2.662, 6.501, 15.903], [9.669, 6.587, 15.184], [9.899, 7.727, 17.469], [2.61, -0.006, 17.503], [0.946, 5.498, 16.106]]}, "run_times": ["melt and quench of 2 cells with the learned potential PET-MAD, 64 runs (164 atoms): 2,916 to 5,098 s each on 4 vCPUs (AMD EPYC, Intel Xeon).", "r²SCAN relaxation, 128 runs (164 atoms): 119 to 1,020 s each on 16 vCPUs (AMD EPYC, Intel Xeon).", "HSE06 single point, 2 runs (164 atoms): 821 to 843 s each on 16 vCPUs (Intel Xeon)."]}